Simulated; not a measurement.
{"formula": "CaLaMg4", "space_group": "Imm2", "property": "Bader charges", "method": {"name": "r²SCAN, with Bader's analysis of the density", "program": "our DFT code", "known_error": "In our tests on over 100 crystals, our DFT code's and VASP's mean charges of an element differed by 0.01 e in the median, and by about 0.3 e at most, in perchlorates, where our DFT code's match a calculation with all the electrons."}, "notes": ["Sites are numbered by element in the order of the structure's list, and are given only where an element's atoms differ by 0.05 e or more.", "A Bader charge is not an oxidation state: in a salt it's usually smaller, and in an alloy it also counts how the atoms share the space.", "Our own script averages the atoms' charges, and gives any maximum of the density on a bond between two like atoms of a non-metal or metalloid to those atoms.", "Electrons between the atoms, as in an electride, count as an atom's unless the density has a maximum there."], "caution": "The crystal's structure or ground state is in some doubt; see the notes after the results.", "structure": {"cell": {"a": 5.253, "b": 7.892, "c": 8.635}, "sites": [["Ca", "2a", 0, 0, 0], ["La", "2b", 0, 0.5, 0.082], ["Mg", "4d", 0, 0.1942, 0.3733], ["Mg", "4d", 0, 0.297, 0.7044]], "relaxed_in": "r²SCAN", "starting_structure": "a calculated one from the Open Quantum Materials Database"}, "values": {"mean_charges_e": {"Ca": 1.29, "La": 0.89, "Mg": -0.54}, "charges_of_unlike_sites_e": {"Mg1": -0.44, "Mg2": -0.65}, "mean_basin_volumes_Å3": {"Ca": 18.0, "La": 33.0, "Mg": 32.0}}, "ground_state": {"method": "r²SCAN", "program": "our DFT code", "energy_above_hull_meV_per_atom": 97, "magnetic_order": "none"}, "notes_on_the_results": {"notes": ["The remaining notes are on the crystal's structure and ground state.", "Another structure of this formula, one from Alexandria in space group F-43m, lies 92 meV per atom below the crystal."]}, "run_times": {"this_property": ["Our DFT code, r²SCAN single point with Bader charges (6 atoms, 576 k-points): 50 s on 4 vCPUs (Intel Xeon)."]}}